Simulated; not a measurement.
{"formula": "Mg4In3Bi", "space_group": "Pmma", "property": "Bader charges", "method": {"name": "r²SCAN, with Bader's analysis of the density", "program": "our DFT code", "known_error": "In our tests on over 100 crystals, our DFT code's and VASP's mean charges of an element differed by 0.01 e in the median, and by about 0.3 e at most, in perchlorates, where our DFT code's match a calculation with all the electrons."}, "notes": ["Sites are numbered by element in the order of the structure's list, and are given only where an element's atoms differ by 0.05 e or more.", "A Bader charge is not an oxidation state: in a salt it's usually smaller, and in an alloy it also counts how the atoms share the space.", "Our own script averages the atoms' charges, and gives any maximum of the density on a bond between two like atoms of a non-metal or metalloid to those atoms.", "Electrons between the atoms, as in an electride, count as an atom's unless the density has a maximum there.", "The values leave out spin–orbit coupling."], "structure": {"cell": {"a": 10.435, "b": 6.735, "c": 5.446}, "sites": [["Mg", "4g", 0, 0.2406, 0], ["Mg", "4k", 0.25, 0.2418, 0.3696], ["In", "2c", 0, 0, 0.5], ["In", "2e", 0.25, 0, 0.8727], ["In", "2f", 0.25, 0.5, 0.892], ["Bi", "2d", 0, 0.5, 0.5]], "relaxed_in": "r²SCAN", "starting_structure": "a calculated one from the Alexandria database"}, "values": {"mean_charges_e": {"Mg": 1.4, "In": -1.36, "Bi": -1.51}, "charges_of_unlike_sites_e": {"In1": -1.35, "In2": -1.47, "In3": -1.26}, "mean_basin_volumes_Å3": {"Mg": 8.7, "In": 37.9, "Bi": 42.7}}, "ground_state": {"method": "r²SCAN", "program": "our DFT code", "energy_above_hull_meV_per_atom": 98, "magnetic_order": "none"}, "run_times": {"this_property": ["Our DFT code, r²SCAN single point with Bader charges (16 atoms, 240 k-points): 28 s on 16 vCPUs (Intel Xeon)."]}}